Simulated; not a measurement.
{"formula": "Ti2Pd2Ag2InAl", "space_group": "P-4m2", "property": "magnetic ground state among collinear orders", "method": {"name": "r²SCAN", "program": "dft", "known_error": "On metals with no moment on V to Ni or in an f shell in our tests, it told rightly whether a magnet has a net moment or is an antiferromagnet in 4 of 7, gave moments to 7 of 18 that have no magnetic order, and made weak magnets' moments several times too large. Its competing phases and elements may have used any of our builds. Put on one zero, their energies agreed within 0.13 meV per atom in nine of ten, but about one magnetic run in fifty ended in another state."}, "notes": ["The moments are spins alone, and a site's is that within a sphere whose radius is about 0.4 of its atom's shortest bond.", "A label such as Ti1 counts that element's sites, in the structure's order."], "caution": "Some of these results are doubtful; see the notes after them.", "values": {"magnetic_order": "antiferromagnetic", "kind_of_order_is_decided_in_this_method": false, "net_moment_μB_per_formula_unit": 0.0, "site_moments_μB": {"Ti1": [0.43, -0.43]}, "list_of_orders": [{"order": "the ground state's order (spins opposed in half of the Ti1–Ti1 pairs at 4.42 Å and none at 6.72 Å)", "energy_meV_per_magnetic_atom": -2.7}, {"order": "spins opposed in none of the Ti1–Ti1 pairs at 4.42 Å and all at 6.72 Å (0.3 μB on Ti)", "energy_meV_per_magnetic_atom": -2.0}, {"order": "spins opposed in all of the Ti1–Ti1 pairs at 4.42 Å and all at 6.72 Å (0.3 μB on Ti)", "energy_meV_per_magnetic_atom": -1.4}, {"order": "no moments", "energy_meV_per_magnetic_atom": -1.0}, {"order": "parallel spins", "energy_meV_per_magnetic_atom": 0}]}, "structure": {"cell": {"a": 4.417, "c": 6.718}, "sites": [["Ti", "1a", 0, 0, 0], ["Ti", "1c", 0.5, 0.5, 0.5], ["Pd", "2g", 0, 0.5, 0.2743], ["Ag", "2g", 0, 0.5, 0.7375], ["In", "1b", 0.5, 0.5, 0], ["Al", "1d", 0, 0, 0.5]], "relaxed_in": "r²SCAN", "starting_structure": "a calculated one from the Open Quantum Materials Database"}, "ground_state": {"method": "r²SCAN", "program": "dft", "energy_above_hull_meV_per_atom": 65}, "notes_on_the_results": {"notes": ["By their coarse meshes of k-points, the list's energies can be several meV off.", "The magnetic order is undecided, since the lowest states are too close to rank with confidence. The values are for one of them. Spins are opposed in half of the Ti1–Ti1 pairs at 4.42 Å and in all at 6.25 Å. The spins form alternating (100) layers, 4.4 Å apart. DFT often gives a metal weak moments that the real one lacks, so this one's may not be real.", "This is the lowest state found from eight collinear starts. The list's distances and energies, per magnetic atom, are from rougher runs with fewer k-points, on the structure relaxed from parallel spins. With the full k-points, and relaxed only where that promised a gain, this state lies 2.4 meV per magnetic atom below the state without moments. Relaxing this order promised next to no gain, so its structure is the one to which the parallel start relaxed. The atoms that count as magnetic here are half of the Ti."]}}